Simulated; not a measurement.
{"formula": "Y2SiO5", "space_group": "P2_1/c", "property": "Raman spectrum", "method": {"name": "harmonic modes at Γ, from force constants, Born charges and Raman tensors by perturbation theory in r²SCAN, with Placzek's formula for a powder's areas at 532 nm and 300 K, off resonance", "program": "The DFT code, with our own scripts for the modes, their symmetries and their areas", "known_error": "In our tests on 40 insulators, half of 110 measured Raman lines were met within 1.4%, and nine in ten within 7%; the line of largest area was the one that is measured strongest in 8 of 10 crystals (whose spectra we took from memory), and no efficiency was set against a measured one."}, "notes": ["Strongest means of largest area. Widths aren't calculated, and a narrow line may stand taller.", "Only a few kinds of bond are examined in naming a mode's motion, so it may also stretch others.", "The remaining notes are on the crystal's structure and ground state.", "The gap in r²SCAN is typically 20 to 30% too narrow, by our tests."], "caution": "Some of these results are doubtful; see the notes after them.", "structure": {"cell": {"a": 9.051, "b": 6.872, "c": 6.689, "beta": 106.13}, "sites": [["Y", "4e", 0.0268, 0.1253, 0.2325], ["Y", "4e", 0.3763, 0.1394, 0.0621], ["Si", "4e", 0.2995, 0.5884, 0.0277], ["O", "4e", 0.1153, 0.6352, 0.9922], ["O", "4e", 0.1139, 0.119, 0.94], ["O", "4e", 0.292, 0.0713, 0.3404], ["O", "4e", 0.3747, 0.0487, 0.728], ["O", "4e", 0.3961, 0.7188, 0.5216]], "relaxed_in": "r²SCAN", "starting_structure": "a calculated one from the Open Quantum Materials Database"}, "values": {"lines_allowed_by_symmetry": 48, "strongest_line_cm-1": 83, "strongest_line_percent_of_area": 11, "strongest_line_efficiency_1e-9_per_cm_per_sr": 24, "total_efficiency_1e-9_per_cm_per_sr": 230, "lines": [{"frequency_cm-1": 74, "symmetry": "Bg", "area_percent_of_strongest": 58, "kinetic_energy_and_motion": "O 60%, Y 28%"}, {"frequency_cm-1": 83, "symmetry": "Ag", "area_percent_of_strongest": 100, "kinetic_energy_and_motion": "Y 59%, O 35%"}, {"frequency_cm-1": 114, "symmetry": "Ag", "area_percent_of_strongest": 14, "kinetic_energy_and_motion": "Y 77%, O 21%"}, {"frequency_cm-1": 130, "symmetry": "Bg", "area_percent_of_strongest": "<1", "kinetic_energy_and_motion": "Y 73%, O 21%"}, {"frequency_cm-1": 132, "symmetry": "Ag", "area_percent_of_strongest": 20, "kinetic_energy_and_motion": "Y 90%"}, {"frequency_cm-1": 139, "symmetry": "Bg", "area_percent_of_strongest": 8, "kinetic_energy_and_motion": "Y 82%"}, {"frequency_cm-1": 143, "symmetry": "Bg", "area_percent_of_strongest": 21, "kinetic_energy_and_motion": "O 63%, Y 26%"}, {"frequency_cm-1": 149, "symmetry": "Ag", "area_percent_of_strongest": 4, "kinetic_energy_and_motion": "Y 97%"}, {"frequency_cm-1": 161, "symmetry": "Ag", "area_percent_of_strongest": "<1", "kinetic_energy_and_motion": "Y 51%, O 46%"}, {"frequency_cm-1": 185, "symmetry": "Ag", "area_percent_of_strongest": 4, "kinetic_energy_and_motion": "Y 87%"}, {"frequency_cm-1": 186, "symmetry": "Bg", "area_percent_of_strongest": "<1", "kinetic_energy_and_motion": "Y 74%, O 23%"}, {"frequency_cm-1": 218, "symmetry": "Bg", "area_percent_of_strongest": 15, "kinetic_energy_and_motion": "O 52%, Y 32%, Si 17%"}, {"frequency_cm-1": 218, "symmetry": "Ag", "area_percent_of_strongest": 39, "kinetic_energy_and_motion": "O 69%, Y 19%"}, {"frequency_cm-1": 223, "symmetry": "Ag", "area_percent_of_strongest": 45, "kinetic_energy_and_motion": "O 52%, Y 44%"}, {"frequency_cm-1": 225, "symmetry": "Bg", "area_percent_of_strongest": 3, "kinetic_energy_and_motion": "Y 62%, O 32%"}, {"frequency_cm-1": 235, "symmetry": "Bg", "area_percent_of_strongest": 21, "kinetic_energy_and_motion": "O 57%, Y 38%"}, {"frequency_cm-1": 249, "symmetry": "Ag", "area_percent_of_strongest": 23, "kinetic_energy_and_motion": "O 69%, Y 19%"}, {"frequency_cm-1": 259, "symmetry": "Bg", "area_percent_of_strongest": 1, "kinetic_energy_and_motion": "O 52%, Y 44%"}, {"frequency_cm-1": 260, "symmetry": "Ag", "area_percent_of_strongest": 21, "kinetic_energy_and_motion": "O 55%, Y 30%"}, {"frequency_cm-1": 293, "symmetry": "Ag", "area_percent_of_strongest": 4, "kinetic_energy_and_motion": "O 70%, Si 24%; shifts SiO₄ groups"}, {"frequency_cm-1": 293, "symmetry": "Bg", "area_percent_of_strongest": 1, "kinetic_energy_and_motion": "O 49%, Y 45%; stretches Y–O"}, {"frequency_cm-1": 298, "symmetry": "Bg", "area_percent_of_strongest": 26, "kinetic_energy_and_motion": "O 77%"}, {"frequency_cm-1": 315, "symmetry": "Bg", "area_percent_of_strongest": 4, "kinetic_energy_and_motion": "Y 60%, O 33%"}, {"frequency_cm-1": 323, "symmetry": "Ag", "area_percent_of_strongest": 33, "kinetic_energy_and_motion": "O 82%"}, {"frequency_cm-1": 346, "symmetry": "Ag", "area_percent_of_strongest": 84, "kinetic_energy_and_motion": "O 93%"}, {"frequency_cm-1": 364, "symmetry": "Bg", "area_percent_of_strongest": 42, "kinetic_energy_and_motion": "O 91%; stretches Y–O"}, {"frequency_cm-1": 383, "symmetry": "Bg", "area_percent_of_strongest": 12, "kinetic_energy_and_motion": "O 92%; bends SiO₄ groups"}, {"frequency_cm-1": 384, "symmetry": "Ag", "area_percent_of_strongest": 16, "kinetic_energy_and_motion": "O 87%; stretches Y–O"}, {"frequency_cm-1": 405, "symmetry": "Ag", "area_percent_of_strongest": 11, "kinetic_energy_and_motion": "O 97%; bends SiO₄ groups"}, {"frequency_cm-1": 421, "symmetry": "Bg", "area_percent_of_strongest": 4, "kinetic_energy_and_motion": "O 97%; stretches Y–O"}, {"frequency_cm-1": 433, "symmetry": "Ag", "area_percent_of_strongest": 32, "kinetic_energy_and_motion": "O 94%; stretches Y–O"}, {"frequency_cm-1": 460, "symmetry": "Bg", "area_percent_of_strongest": 9, "kinetic_energy_and_motion": "O 91%; stretches Y–O"}, {"frequency_cm-1": 461, "symmetry": "Ag", "area_percent_of_strongest": 24, "kinetic_energy_and_motion": "O 80%, Si 19%; bends SiO₄ groups"}, {"frequency_cm-1": 499, "symmetry": "Ag", "area_percent_of_strongest": 22, "kinetic_energy_and_motion": "O 88%; stretches Y–O"}, {"frequency_cm-1": 506, "symmetry": "Bg", "area_percent_of_strongest": 17, "kinetic_energy_and_motion": "O 80%, Si 17%; bends SiO₄ groups"}, {"frequency_cm-1": 528, "symmetry": "Bg", "area_percent_of_strongest": 1, "kinetic_energy_and_motion": "O 74%, Si 25%; bends SiO₄ groups"}, {"frequency_cm-1": 553, "symmetry": "Bg", "area_percent_of_strongest": "<1", "kinetic_energy_and_motion": "O 77%, Si 21%; bends SiO₄ groups"}, {"frequency_cm-1": 555, "symmetry": "Ag", "area_percent_of_strongest": 7, "kinetic_energy_and_motion": "O 75%, Si 22%; bends SiO₄ groups"}, {"frequency_cm-1": 566, "symmetry": "Ag", "area_percent_of_strongest": 5, "kinetic_energy_and_motion": "O 86%; bends SiO₄ groups"}, {"frequency_cm-1": 588, "symmetry": "Bg", "area_percent_of_strongest": 7, "kinetic_energy_and_motion": "O 83%, Si 16%; bends SiO₄ groups"}, {"frequency_cm-1": 845, "symmetry": "Ag", "area_percent_of_strongest": 6, "kinetic_energy_and_motion": "O 65%, Si 35%; stretches Si–O antisymmetrically"}, {"frequency_cm-1": 855, "symmetry": "Bg", "area_percent_of_strongest": 3, "kinetic_energy_and_motion": "O 69%, Si 30%; stretches Si–O antisymmetrically"}, {"frequency_cm-1": 872, "symmetry": "Bg", "area_percent_of_strongest": 1, "kinetic_energy_and_motion": "O 88%; stretches Si–O"}, {"frequency_cm-1": 881, "symmetry": "Ag", "area_percent_of_strongest": 77, "kinetic_energy_and_motion": "O 92%; stretches Si–O"}, {"frequency_cm-1": 921, "symmetry": "Bg", "area_percent_of_strongest": 9, "kinetic_energy_and_motion": "O 64%, Si 35%; stretches Si–O antisymmetrically"}, {"frequency_cm-1": 954, "symmetry": "Ag", "area_percent_of_strongest": 29, "kinetic_energy_and_motion": "O 61%, Si 39%; stretches Si–O antisymmetrically"}, {"frequency_cm-1": 1018, "symmetry": "Ag", "area_percent_of_strongest": 31, "kinetic_energy_and_motion": "O 60%, Si 40%; stretches Si–O antisymmetrically"}, {"frequency_cm-1": 1044, "symmetry": "Bg", "area_percent_of_strongest": 8, "kinetic_energy_and_motion": "O 60%, Si 39%; stretches Si–O antisymmetrically"}], "optical_modes_by_where_symmetry_allows_them": {"Raman": "24Ag + 24Bg", "infrared": "23Au + 22Bu"}, "mean_electronic_permittivity": 3.51}, "measured": ["Measured on Y2SiO5 (C2/c): electronic permittivity 3.11 (least principal value, infrared generalized ellipsometry).", "Measured on Y2SiO5 (C2/c): electronic permittivity 3.16 (greatest principal value, infrared generalized ellipsometry)."], "ground_state": {"method": "r²SCAN", "program": "dft", "energy_above_hull_meV_per_atom": 12, "magnetic_order": "none"}, "notes_on_the_results": {"notes": ["The line at 346 cm⁻¹ is 84% as strong as the strongest, so a small error could make them change places.", "In the vibration at 83 cm⁻¹, with the largest move of an atom taken as 0.1 Å, the first-order changes of length include −0.02 to +0.03 Å for Y–O (2.23 to 2.64 Å long, and changing most at 2.49).", "For the three strongest lines, the sites with at least 15% of the kinetic energy are: Y2 (53%) and O5 (16%) in the Ag line at 83 cm⁻¹; O2 (34%) and O5 (24%) in the Ag line at 346 cm⁻¹; O1 (45%) and O3 (21%) in the Ag line at 881 cm⁻¹. An element's sites are numbered in the structure's order.", "A separate calculation of its harmonic spectrum, by frozen waves, found no imaginary mode at its own wavevectors.", "The remaining notes are on the crystal's structure and ground state.", "The crystal lies 12 meV per atom above another structure of this formula, a measured one (COD 1542007) in space group C2/c."]}, "run_times": {"this_property": ["r²SCAN DFPT Γ-point phonons, permittivity and Born charges with their ground state (32 atoms, 24 k-points, further k-points of its own for the field's response): 72 s on 16 vCPUs (AMD EPYC).", "r²SCAN DFPT Raman tensors and χ⁽²⁾ with their ground state (32 atoms, 18 k-points, further k-points of its own for the field's response): 79 s on 16 vCPUs (AMD EPYC).", "Together these used 40 vCPU-minutes."]}}